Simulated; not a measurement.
{"formula": "BaAg4Al6", "space_group": "P-6m2", "property": "orbital make-up of the electronic states", "method": {"name": "r²SCAN, with Löwdin's projections of the states", "program": "our DFT code", "known_error": "In our tests on 61 crystals, our DFT code and VASP agreed within 0.05 eV on a centre and 1 point on a share nine times in ten, but another choice of orbitals often changes a share by 10 to 60% of itself, and typically moves a centre by 0.1 eV, or by 0.3 for an early metal's d and 0.7 for a metal's p."}, "notes": ["Our DFT code projects the states on free atoms' orbitals, made orthogonal by Löwdin's method, and our own script averages over energy, so counts and shares are approximate.", "A shell's centre is the mean energy of the middle 80% of its filled states, over all its element's atoms, and its marks are the means around their 10% and 90% points. Its count includes its share of the bonds, so a formally empty shell has one too.", "Energies are from the Fermi level, and states are counted down to −12 eV, or −17 for Ba 5p and Al 3p. A shell may have gaps between its marks, so its centre is a mean and needn't be a level. Weight in a distant band can pull a mark far out, and the centre too.", "Densities of states are of both spins, and are converged to about 5%, except beside narrow peaks and in dips. Those at the Fermi level are averaged over about 0.1 eV, so beside a steep edge they take in its tail.", "The rest of the states lies in shells that aren't named, such as most elements' outer s, or in no orbital, as between the atoms. Most metals' empty p shells aren't projected on, so their neighbours' counts and shares take in part of that weight.", "The empty d shell of Ba is projected on for the shares, and not for the counts.", "The d shell of Ba is wide enough to take in part of the neighbours' states, so its weight at the Fermi level can be too high.", "These states are calculated without spin–orbit coupling, which would split Ba 5p."], "structure": {"cell": {"a": 7.518, "c": 4.348}, "sites": [["Ba", "1a", 0, 0, 0], ["Ag", "1c", "1/3", "2/3", 0], ["Ag", "3k", 0.7951, 0.2049, 0.5], ["Al", "3j", 0.5379, 0.4621, 0], ["Al", "3k", 0.2071, 0.7929, 0.5]], "relaxed_in": "r²SCAN", "starting_structure": "a calculated one from the Alexandria database"}, "values": {"filled_shells": {"Ba 5p": {"electrons_per_atom": 5.9, "centre_eV": -13.5, "lower_mark_eV": -13.6, "upper_mark_eV": -12.2}, "Ag 4d": {"electrons_per_atom": 9.7, "centre_eV": -5.92, "lower_mark_eV": -6.9, "upper_mark_eV": -4.7}, "Al 3p": {"electrons_per_atom": 2.4, "centre_eV": -3.52, "lower_mark_eV": -7.8, "upper_mark_eV": -0.7}}, "states_at_the_fermi_level_per_eV_per_atom": 0.25, "mean_states_per_eV_per_atom_in_ranges_from_the_fermi_level": {"−1.5 to 0 eV": 0.32, "−0.3 to 0 eV": 0.3, "0 to 0.3 eV": 0.24, "0 to 1.5 eV": 0.28}, "shares_at_the_fermi_level_percent": {"Al 3p": 55, "Ba 5d": 14, "Ag 4d": 6, "the rest": 26}, "states_at_the_fermi_level_per_eV_per_atom_of_its_element": {"Ba 5d": 0.38, "Ag 4d": 0.039, "Al 3p": 0.25}}, "ground_state": {"method": "r²SCAN", "program": "our DFT code", "energy_above_hull_meV_per_atom": 17, "magnetic_order": "none"}, "notes_on_the_results": {"notes": ["Within 1.5 eV of the Fermi level the density of states, per eV and atom and averaged over about 0.1 eV, is highest (0.44) at the lower end of that range. Within 1.5 eV of the Fermi level it is lowest (0.22) at +1.00 eV."]}, "run_times": {"this_property": ["Our DFT code, r²SCAN single point with density of states, 2 runs (11 atoms, 288 k-points, 1,500-point k-mesh for the density of states): 19 to 27 s each on 16 vCPUs (AMD EPYC).", "Of these, the runs added for the analysis of the shells (methods run: r²SCAN) used 5.1 vCPU-minutes.", "Of these, the runs added for the analysis of the Fermi level (methods run: r²SCAN) used 7.2 vCPU-minutes.", "A calculation may also rest on runs that weren't added for it."]}}